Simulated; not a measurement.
{"formula": "BiAsTe3", "space_group": "P2_1/m", "property": "large polarons", "method": {"name": "r²SCAN+rVV10, by Fröhlich's model and Feynman's solution of it, from the band masses, the Born charges and the vibrations at Γ, with the response to a field in r²SCAN", "program": "dft", "known_error": "In our tests on six simple semiconductors and halides, the electrons' coupling lay within 20% of the value that follows from measurements in five (listed by Devreese, arXiv:cond-mat/0004497) and was half of it in CuCl (whose measured phonon we took from memory), and holes, edges of d or f bands and compounds of Pb, Bi or Po weren't tested."}, "notes": ["Spin–orbit coupling is left out. Where an edge is made of the levels of Bi or As or Te, other than s levels, it can change that carrier's mass severalfold, and the other values change with the mass.", "Masses are in electron masses, at the polar phonons' energy from each band edge, and α is the Fröhlich coupling. The model leaves out short-range forces, which can trap a carrier whatever its α.", "Here k is in the reciprocal vectors of the cell that is given.", "The remaining notes are on the crystal's structure and ground state.", "The ground state's two gaps alone don't show whether spin–orbit coupling has inverted the bands.", "Without spin–orbit coupling, the gap in r²SCAN+rVV10 of a compound of Pb, Bi or Po can be far wider than the real one, as it is in PbTe and Bi₂Te₃.", "With spin–orbit coupling a gap in r²SCAN+rVV10 is usually too narrow, unless the bands are inverted, so it needn't be nearer the real one than the gap without."], "caution": "Some of these results are doubtful; see the notes after them.", "structure": {"cell": {"a": 7.166, "b": 4.177, "c": 11.136, "beta": 99.86}, "sites": [["Bi", "2e", 0.1469, 0.25, 0.1446], ["As", "2e", 0.2701, 0.25, 0.4955], ["Te", "2e", 0.5454, 0.25, 0.3511], ["Te", "2e", 0.7371, 0.25, 0.0292], ["Te", "2e", 0.9538, 0.25, 0.6544]], "relaxed_in": "r²SCAN+rVV10", "starting_structure": "a calculated one from the Alexandria database"}, "values": {"electron_frohlich_coupling": null, "electron_polaron_binding_meV": null, "electron_polaron_mass_m_e": null, "hole_frohlich_coupling": null, "hole_polaron_binding_meV": null, "hole_polaron_mass_m_e": null, "mean_longitudinal_polar_phonon_meV": null}, "ground_state": {"method": "r²SCAN+rVV10", "program": "dft", "energy_above_hull_meV_per_atom": 56, "magnetic_order": "none"}, "notes_on_the_results": {"notes": ["A polar vibration is so soft that the coupling depends on small errors in the forces. The lowest polar one lies at 20 cm⁻¹, and its kinetic energy is 59% As, 28% Te and 13% Bi. Adding (2.5 meV)² to the square of each vibration's energy changes the coupling by more than our limit of 8%.", "ε∞ is 25.13 and ε₀ is too large to be sure of, and 1/ε∞ − 1/ε₀, as a mean over directions, is 0.0332. The longitudinal polar modes that screen most lie between 7 and 19 meV. Of all this, only ε∞ counts as a value.", "Electrons, at the zone-boundary point k = (0.5, 0, 0): the conductivity mass is 0.20, and α uses ⟨√m⟩² = 0.26. Summed over the polar modes, α is 0.57, and with a mean phonon of 13 meV the length √(ħ/2mω) is 34.1 Å. The polaron is bound by 7.3 meV, and its mass is 0.23. With the band's anisotropy, the coupling is taken to add to the polaron's mass as α = 0.86 would in a round band. By direction and band, the masses run from about 0.11 to 3.5 or more, so one mass stands for them only roughly. None of these numbers for the electrons counts as a value, since they rest on that soft vibration, and since in r²SCAN+rVV10 another valley at a point near k = (0.37, 0.23, −0.29), or a flat stretch of the band, lies within 0.05 eV of their edge, and the model leaves that out.", "Holes, at a point near k = (0, 0.27, 0): the conductivity mass is 0.55, and α uses ⟨√m⟩² = 0.72. Summed over the polar modes, α is 0.93, and with a mean phonon of 13 meV the length √(ħ/2mω) is 20.0 Å. The polaron is bound by 12.3 meV, and its mass is 0.69. With the band's anisotropy, the coupling is taken to add to the polaron's mass as α = 1.30 would in a round band. By direction and band, the masses run from about 0.29 to 6.1 or more, so one mass stands for them only roughly. Another valley at a point near k = (0.18, 0.05, 0.07), 0.12 eV further from the gap, is left out. None of these numbers for the holes counts as a value, since they rest on that soft vibration.", "With so narrow a calculated gap, ε∞ and a light band's mass can be far off, and the polarons' values with them."]}, "run_times": {"this_property": ["r²SCAN+rVV10 finite-difference Γ-point phonons with their ground state (10 atoms, 72 k-points): 7.7 min on 4 vCPUs (Intel Xeon 6975P-C).", "r²SCAN+rVV10 finite-difference Γ-point phonons with their ground state (10 atoms, 280 k-points): 5.6 min on 16 vCPUs (AMD EPYC).", "r²SCAN DFPT permittivity and Born charges with their ground state (10 atoms, 72 k-points, 768-point k-mesh for the density and further k-points of its own for the field's response): 7.6 min on 16 vCPUs (Intel Xeon).", "r²SCAN+rVV10 single point with band energies, 7 runs (10 atoms, 72 k-points): from 8 s (bands at 28 k-points) to 25 s (bands at 197 k-points) on 16 vCPUs (AMD EPYC), summing to 89 s.", "r²SCAN+rVV10 single point with band energies, 2 runs (10 atoms, 72 k-points): 14 s (bands at 1 k-point) and 19 s (bands at 17 k-points) on 4 vCPUs (AMD EPYC).", "Together these used 4.5 vCPU-hours."]}}